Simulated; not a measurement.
{"formula": "K4Si23", "space_group": "Pm-3n", "property": "relaxed structure and ground state", "method": {"name": "vdW-DF2", "program": "VASP 6.6.1", "in_general": "The crystal is relaxed with density functional theory in VASP, a plane-wave PAW code, using vdW-DF2, a nonlocal van der Waals functional, with spin. DFT starts from a learned potential's guess (PET-MAD or PET-OMat) where that lies near the starting structure, and from the starting structure too where the guess goes far. A few collinear magnetic orders are tried wherever a moment survives, and the relaxation keeps the starting symmetry unless such an order lowers it. All this is at 0 K, for perfectly ordered crystals, without zero-point energy, spin–orbit coupling or a Hubbard U. VASP gives the energies, forces and stresses, and our own optimiser moves the atoms and the cell, with the stress corrected for the finite cutoff."}, "structure": {"cell": {"a": 10.535}, "sites": [["K", "2a", 0, 0, 0], ["K", "6c", 0.25, 0, 0.5], ["Si", "6d", 0.25, 0.5, 0], ["Si", "16i", 0.1851, 0.1851, 0.1851], ["Si", "24k", 0, 0.1193, 0.3063]], "relaxed_in": "vdW-DF2", "starting_structure": "a calculated one from the Materials Project", "before_relaxation": {"space_group": "Pm-3n", "cell": {"a": 10.285}, "sites": [["K", "2a", 0, 0, 0], ["K", "6c", 0.25, 0, 0.5], ["Si", "6d", 0.25, 0.5, 0], ["Si", "16i", 0.185, 0.185, 0.185], ["Si", "24k", 0, 0.1184, 0.3066]]}}, "values": {"volume_Å3_per_atom": 21.65, "density_g_per_cm3": 2.28, "formation_energy_eV_per_atom": 0.04, "band_gap_eV": 0.0, "magnetic_order": "none"}, "notes_on_the_results": {"notes": ["Relaxed K₄Si₂₃: space group Pm-3n, 54 atoms in the primitive cell, 21.65 Å³ per atom, 2.28 g/cm³", "Neighbours: K1 has 20 Si (8 at 3.38 and 12 at 3.46 Å). K2 has 20 Si (8 at 3.56, 4 at 3.72 and 8 at 3.91 Å) [4 more Si at 4.05 Å]. Si1 has 4 Si at 2.46 Å and 4 K at 3.72 Å. Si2 has 4 Si (1 at 2.37 and 3 at 2.43 Å) and 4 K (1 at 3.38 and 3 at 3.91 Å) [12 more Si at 3.90 to 3.96 Å]. Si3 has 4 Si (2 at 2.43, 1 at 2.46 and 1 at 2.51 Å) and 3 K (1 at 3.46 and 2 at 3.56 Å) [1 more K at 4.05 Å].", "Formation energy: 0.040 eV per atom, from bcc K (space group Im-3m) and Si (space group Fd-3m).", "Magnetism: no moments survive from a start with parallel spins.", "Band gap (vdW-DF2): none, so it is a metal. Its Fermi level lies about 0.6 eV above a gap of about 1.4 eV, with 8 electrons between them for every 54 atoms. The density of states at the Fermi level, averaged over about 0.1 eV, is 0.46 per eV per atom."]}, "run_times": {"this_calculation": ["The learned potential PET-MAD, first guess at the structure, which DFT may not use (54 atoms): 16 s on 4 vCPUs (Intel Xeon).", "VASP, vdW-DF2 single point, 2 runs (54 atoms): 2.4 min (4 k-points, spin-polarised, light settings) and 6.6 min (54 k-points) on 32 vCPUs (AMD EPYC).", "The learned potential PET-OMat, finite-difference Hessian to precondition DFT's relaxation (54 atoms): 13 s on 4 vCPUs (Intel Xeon).", "VASP, vdW-DF2 relaxation (54 atoms, 3×3×3 k-mesh, 4 steps): 9.3 min on 32 vCPUs (AMD EPYC).", "VASP, vdW-DF2 single point with band energies (54 atoms, 54 k-points, bands at 26 k-points): 10 min on 32 vCPUs (AMD EPYC).", "Together these used 15 vCPU-hours."]}}